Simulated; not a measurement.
{"material": "amorphous SiO₂/largely crystalline HfO₂ with an oxide layer of 75% Ba and 25% Gd", "family": "dipole layers between amorphous silica and largely crystalline hafnia", "design": {"dopant": "Gd", "codopant": "Ba", "share": 75}, "added_cations_1e14_per_cm2": {"Ba": 5.44, "Gd": 1.81}, "method": "Learned potentials made this structure. NEP89 quenched the two films, and PET-MAD relaxed them, and then, with every mass set to 25 u, melted the middle of the stack at 5000 K, held it at 3200 K for 4.5 ps, cooled it to 1400 K in 9 ps and then to 100 K, and relaxed it. r²SCAN in VASP at 420 eV (PAW, Γ point, dipole correction) then relaxed it for up to 12 steps, towards 0.12 eV/Å. Atoms tagged 0 stayed where the potentials put them, and those tagged 2 moved as one body. A threshold shift is the vacuum step of a blank, which is the same stack with a layer of HfO₂, less this stack's. The learned potential is poor for open 4f shells, so it melted Y in place of Gd, and only the DFT relaxation tells the two apart. There Gd is trivalent, with its 4f electrons held in the core, so their levels are left out of the gap. Our DFT code has no PAW file of Eu, Gd or Yb with 4f in the core, so VASP calculated these cells. The undoped ones are our DFT code's.", "check_against_measurements": "This method missed its check: for six elements, differences between mean shifts were 0.32 V off, where 0.25 was allowed and predicting no change gives 0.44. That supports a large change's direction, and not its size. The other quantities are unchecked. No measured shift was compared for Ba. Measured with Gd alone, in other stacks: about −0.35 V from a cap of unknown dose, though +0.11 V without the gate's silicon overlayer (Caraveo-Frescas et al., Applied Physics Letters, 2012).", "limits": "There is no silicon channel, gate metal or fixed charge, and the layer was put at the interface by hand. The potentials have no explicit long-range electrostatics. PET-MAD's energies favour large dipoles more than r²SCAN's do, so it probably exaggerates differences between layers. The slab's free faces can set its gap. The melt's height is fixed by an assumed volume for each oxide, which the added thickness mostly repeats.", "note": "This is one small glass. Its step scatters from glass to glass by 0.6 to 1.2 V, depending on the layer, so only the mean of many is a prediction. A state's shares are of its weight inside VASP's PAW spheres, and another division would give other shares.", "zero_of_the_shifts": "The blank only adds HfO₂ to HfO₂, which should shift nothing, yet its vacuum step lies 0.26 ± 0.05 V from that of the stack with no layer, for an unknown cause. So the zero of these shifts is unsure by about that much, and those from the blank were mostly more negative than the measured ones.", "threshold_shift_of_all_cells_V": {"mean": -1.005, "standard_error": 0.079, "cells": 126, "mean_from_the_stack_with_no_layer": -0.74}, "r2SCAN": {"vacuum_step_hafnia_less_silica_eV": 0.639, "slab_gap_eV": 3.423, "highest_filled_state_shares": {"O": 0.94, "Si": 0.0, "Hf": 0.06, "Gd": 0.0, "Ba": 0.0}, "lowest_empty_state_shares": {"O": 0.58, "Si": 0.33, "Hf": 0.03, "Gd": 0.01, "Ba": 0.05}, "threshold_shift_V": -2.008, "largest_force_left_eV_per_angstrom": 0.132, "dopants": {"Ba": {"effective_coordination_number": 4.96, "oxygen_bond_angstrom": 2.674, "share_of_its_oxygens_on_Si": 0.65, "share_of_its_oxygens_on_Hf": 0.54}, "Gd": {"effective_coordination_number": 5.87, "oxygen_bond_angstrom": 2.308, "share_of_its_oxygens_on_Si": 0.36, "share_of_its_oxygens_on_Hf": 0.73}}, "Si_O_Si_bridges": 40, "oxygens_on_one_Si": 16, "O_O_bonds": 0}, "structure_from_the_learned_potentials": {"cell_angstrom": [10.5, 10.5, 30.0], "elements": "O O Si O O O O Si Si O O Si O O O Si O O Si Si Si O O Si O O O Si O O Si Si O O O O O Si Si O O O Si Si O O Si O O Si O O O O O O O O O Si O Si Si O O O O Si Si O O Si Hf O O O Hf Hf O O O Hf O Hf O Hf Hf O O Hf Hf O O O O Hf O O O O Hf Hf O Hf Hf O O O O O O O O O Hf Hf Hf Hf O O O O O Hf O O Hf O O O O Hf O O O Hf Hf O O O Hf O O O Gd O Gd Ba O O Ba O Ba Ba O Ba O O Ba O O", "tags": "10001011101011000110110111110011001110110101000100010101111001010000100011221212111121222222212221121212211211221112122212211111111212221122122111111111111111111", "positions_angstrom": [[7.892, 0.407, 10.766], [0.514, 7.755, 8.201], [7.578, 5.099, 6.239], [5.448, 2.96, 7.593], [0.454, 9.168, 16.673], [6.96, 9.418, 6.022], [2.32, 0.095, 15.51], [9.42, 7.547, 10.802], [2.76, 0.51, 9.7], [1.35, 4.02, 5.655], [10.263, 0.184, 11.462], [0.034, 3.964, 6.639], [1.506, 1.416, 10.146], [6.135, 9.04, 10.254], [3.249, 5.728, 5.885], [6.077, 6.374, 8.493], [7.47, 6.648, 5.666], [9.652, 6.302, 9.784], [9.319, 10.431, 10.183], [3.808, 7.034, 6.649], [3.621, 3.824, 11.534], [7.967, 7.415, 11.564], [5.039, 7.69, 5.82], [0.789, 1.445, 11.619], [0.461, 3.839, 14.08], [4.012, 2.4, 12.196], [5.616, 1.209, 10.678], [6.401, 7.678, 11.123], [6.71, 7.757, 7.926], [0.316, 5.029, 7.831], [6.51, 0.097, 9.96], [7.035, 0.072, 17.0], [4.504, 6.445, 8.023], [2.979, 3.756, 7.726], [2.014, 4.112, 11.826], [3.458, 10.445, 11.072], [0.103, 7.85, 11.859], [4.164, 3.02, 8.55], [0.326, 7.62, 13.489], [10.394, 0.904, 15.134], [4.05, 3.232, 5.402], [1.871, 6.144, 9.693], [5.555, 2.891, 5.987], [0.788, 10.093, 15.334], [9.461, 0.794, 8.833], [3.743, 1.508, 8.959], [9.966, 0.881, 7.304], [9.274, 8.868, 9.861], [0.534, 10.145, 6.991], [2.902, 4.169, 6.135], [2.411, 9.718, 8.73], [6.171, 6.364, 10.097], [6.595, 4.036, 5.475], [5.425, 7.593, 12.338], [0.008, 2.388, 7.027], [1.634, 1.442, 12.922], [5.33, 0.166, 13.132], [9.954, 5.252, 12.317], [4.278, 5.061, 12.346], [0.559, 6.25, 8.842], [9.084, 4.483, 6.074], [4.602, 0.885, 11.956], [1.488, 8.949, 7.645], [4.239, 3.827, 9.99], [8.576, 0.774, 6.494], [6.12, 1.372, 5.812], [6.996, 5.216, 7.775], [7.029, 0.372, 6.748], [0.496, 4.05, 12.452], [2.605, 8.134, 6.759], [6.599, 0.377, 8.372], [6.583, 7.89, 6.302], [1.74, 1.814, 18.83], [4.366, 6.799, 15.233], [6.497, 5.438, 24.59], [1.578, 0.19, 22.784], [4.001, 3.592, 20.459], [2.689, 8.937, 23.065], [0.657, 9.086, 14.049], [9.354, 3.688, 22.585], [5.666, 4.096, 19.468], [9.235, 5.066, 14.598], [0.32, 5.793, 20.008], [9.393, 3.822, 20.478], [4.054, 1.94, 24.554], [3.356, 5.682, 14.056], [0.102, 0.186, 24.171], [4.108, 0.19, 22.59], [9.303, 1.939, 24.545], [2.692, 1.94, 23.074], [7.938, 5.437, 23.062], [9.301, 5.442, 24.541], [6.498, 8.933, 24.59], [2.765, 1.919, 20.872], [1.245, 1.938, 24.598], [5.353, 0.184, 24.175], [4.105, 3.687, 22.59], [0.412, 8.389, 19.925], [10.002, 5.2, 16.605], [6.824, 3.685, 22.783], [2.088, 7.087, 20.223], [5.352, 7.185, 24.168], [2.818, 8.878, 20.929], [5.352, 3.686, 24.175], [7.94, 1.937, 23.067], [8.28, 5.492, 20.932], [6.472, 6.641, 18.214], [1.575, 3.688, 22.784], [7.557, 5.638, 15.779], [5.28, 1.715, 20.35], [9.352, 7.186, 22.578], [6.825, 0.186, 22.78], [2.956, 5.38, 20.948], [9.509, 7.047, 14.217], [6.792, 2.487, 19.316], [0.1, 3.688, 24.173], [6.831, 8.445, 18.959], [2.688, 5.439, 23.068], [1.244, 5.44, 24.592], [9.356, 0.191, 22.583], [8.02, 3.853, 13.647], [4.103, 7.185, 22.584], [6.497, 1.934, 24.594], [4.019, 0.045, 20.441], [0.532, 3.275, 19.628], [8.152, 2.252, 20.782], [10.064, 9.426, 18.399], [5.284, 9.188, 19.826], [3.163, 4.14, 15.159], [8.109, 10.01, 18.171], [3.069, 3.637, 18.723], [0.1, 7.187, 24.165], [3.11, 0.329, 18.698], [1.571, 7.188, 22.773], [4.055, 8.935, 24.54], [7.938, 8.936, 23.06], [8.251, 5.702, 17.606], [0.184, 0.618, 18.956], [6.822, 7.187, 22.773], [1.246, 8.934, 24.59], [9.371, 7.172, 20.535], [9.304, 8.938, 24.535], [4.053, 5.44, 24.545], [8.297, 3.972, 18.677], [1.821, 2.245, 15.015], [7.554, 10.463, 15.517], [1.18, 4.751, 18.047], [4.818, 4.92, 17.126], [6.581, 1.53, 17.559], [5.974, 9.328, 17.184], [3.407, 8.856, 17.017], [2.5, 6.666, 18.372], [7.849, 4.278, 11.203], [2.974, 7.689, 11.16], [1.349, 2.696, 17.097], [6.575, 8.134, 14.618], [1.712, 6.742, 13.571], [8.909, 7.438, 18.473], [8.333, 1.291, 13.661], [10.284, 2.774, 11.634], [7.963, 8.612, 20.709]]}, "structure_after_r2SCAN": {"cell_angstrom": [10.5, 10.5, 30.0], "elements": "O O Si O O O O Si Si O O Si O O O Si O O Si Si Si O O Si O O O Si O O Si Si O O O O O Si Si O O O Si Si O O Si O O Si O O O O O O O O O Si O Si Si O O O O Si Si O O Si Hf O O O Hf Hf O O O Hf O Hf O Hf Hf O O Hf Hf O O O O Hf O O O O Hf Hf O Hf Hf O O O O O O O O O Hf Hf Hf Hf O O O O O Hf O O Hf O O O O Hf O O O Hf Hf O O O Hf O O O Gd O Gd Ba O O Ba O Ba Ba O Ba O O Ba O O", "tags": "10001011101011000110110111110011001110110101000100010101111001010000100011221212111121222222212221121212211211221112122212211111111212221122122111111111111111111", "positions_angstrom": [[7.902, 0.345, 10.758], [0.514, 7.755, 8.201], [7.578, 5.099, 6.239], [5.448, 2.96, 7.593], [0.41, 8.831, 16.708], [6.96, 9.418, 6.022], [2.241, -0.285, 15.451], [9.366, 7.476, 10.771], [2.79, 0.482, 9.704], [1.35, 4.02, 5.655], [10.308, -0.011, 11.397], [0.034, 3.964, 6.639], [1.515, 1.343, 10.155], [6.105, 9.024, 10.25], [3.249, 5.728, 5.885], [6.077, 6.374, 8.493], [7.47, 6.648, 5.666], [9.632, 6.255, 9.742], [9.311, 10.356, 10.148], [3.808, 7.034, 6.649], [3.539, 3.799, 11.5], [7.927, 7.387, 11.545], [5.039, 7.69, 5.82], [0.782, 1.276, 11.624], [0.498, 3.664, 14.022], [3.984, 2.388, 12.153], [5.644, 1.235, 10.642], [6.36, 7.658, 11.128], [6.71, 7.757, 7.926], [0.316, 5.029, 7.831], [6.508, 0.072, 9.961], [7.106, -0.453, 17.03], [4.504, 6.445, 8.023], [2.979, 3.756, 7.726], [1.914, 3.969, 11.691], [3.537, 10.414, 11.047], [0.019, 7.672, 11.881], [4.164, 3.02, 8.55], [0.162, 7.386, 13.513], [10.337, 0.665, 15.197], [4.05, 3.232, 5.402], [1.868, 6.191, 9.712], [5.555, 2.891, 5.987], [0.671, 9.803, 15.39], [9.461, 0.794, 8.833], [3.743, 1.508, 8.959], [9.966, 0.881, 7.304], [9.237, 8.795, 9.812], [0.534, 10.145, 6.991], [2.902, 4.169, 6.135], [2.411, 9.718, 8.73], [6.148, 6.347, 10.094], [6.595, 4.036, 5.475], [5.399, 7.566, 12.355], [0.008, 2.388, 7.027], [1.676, 1.198, 12.889], [5.414, 0.279, 13.118], [9.87, 5.052, 12.248], [4.101, 5.013, 12.417], [0.559, 6.25, 8.842], [9.084, 4.483, 6.074], [4.632, 0.906, 11.927], [1.488, 8.949, 7.645], [4.231, 3.835, 9.985], [8.576, 0.774, 6.494], [6.12, 1.372, 5.812], [6.996, 5.216, 7.775], [7.029, 0.372, 6.748], [0.432, 3.878, 12.398], [2.605, 8.134, 6.759], [6.599, 0.377, 8.372], [6.583, 7.89, 6.302], [1.844, 1.336, 18.901], [4.266, 6.525, 15.249], [6.641, 4.927, 24.586], [1.722, -0.321, 22.78], [4.125, 3.085, 20.476], [2.833, 8.426, 23.062], [0.359, 8.865, 14.083], [9.499, 3.177, 22.581], [5.764, 3.594, 19.445], [9.224, 4.75, 14.671], [0.469, 5.292, 20.05], [9.486, 3.301, 20.504], [4.199, 1.429, 24.55], [3.163, 5.43, 14.18], [0.247, -0.325, 24.167], [4.252, -0.321, 22.586], [9.448, 1.428, 24.541], [2.836, 1.428, 23.07], [8.083, 4.926, 23.058], [9.446, 4.931, 24.537], [6.643, 8.422, 24.586], [2.885, 1.421, 20.884], [1.39, 1.427, 24.594], [5.498, -0.327, 24.171], [4.25, 3.176, 22.586], [0.547, 7.868, 19.933], [10.012, 4.744, 16.593], [6.968, 3.174, 22.779], [2.228, 6.591, 20.259], [5.496, 6.674, 24.164], [2.958, 8.382, 20.923], [5.497, 3.175, 24.172], [8.085, 1.426, 23.063], [8.412, 4.986, 20.93], [6.566, 6.159, 18.322], [1.719, 3.177, 22.78], [7.568, 5.24, 15.857], [5.39, 1.236, 20.355], [9.497, 6.675, 22.574], [6.969, -0.325, 22.776], [3.092, 4.877, 20.944], [9.367, 6.718, 14.214], [6.887, 1.992, 19.314], [0.244, 3.176, 24.169], [6.941, 7.968, 19.034], [2.833, 4.928, 23.064], [1.389, 4.929, 24.588], [9.501, -0.32, 22.579], [8.023, 3.561, 13.681], [4.247, 6.674, 22.58], [6.642, 1.423, 24.59], [4.136, -0.434, 20.47], [0.629, 2.778, 19.663], [8.236, 1.759, 20.78], [10.134, 8.958, 18.502], [5.461, 8.755, 19.93], [3.023, 3.922, 15.33], [8.192, 9.503, 18.194], [3.16, 3.134, 18.758], [0.244, 6.676, 24.161], [3.232, -0.133, 18.719], [1.716, 6.677, 22.769], [4.199, 8.424, 24.536], [8.083, 8.425, 23.056], [8.286, 5.218, 17.689], [0.297, 0.128, 19.021], [6.967, 6.676, 22.769], [1.391, 8.423, 24.586], [9.52, 6.646, 20.556], [9.448, 8.427, 24.531], [4.198, 4.929, 24.541], [8.404, 3.463, 18.691], [1.786, 1.936, 15.042], [7.608, 9.905, 15.532], [1.258, 4.272, 18.061], [4.77, 4.638, 17.258], [6.676, 1.019, 17.566], [6.033, 8.815, 17.241], [3.392, 8.512, 17.005], [2.648, 6.206, 18.396], [7.741, 4.108, 11.3], [2.902, 7.668, 11.363], [1.41, 2.196, 17.167], [6.635, 7.609, 14.73], [1.575, 6.566, 13.667], [9.022, 6.919, 18.492], [8.162, 0.965, 13.745], [10.235, 2.556, 11.66], [8.151, 8.126, 20.702]]}, "run_times": ["melt and quench of 2 cells with the learned potential PET-MAD, 64 runs (161 atoms): 1,948 to 7,378 s each on 4 vCPUs (AMD EPYC, Intel Xeon).", "r²SCAN relaxation in VASP, 126 runs (161 atoms): 1,208 to 7,001 s each on 16 vCPUs (AMD EPYC, Intel Xeon).", "HSE06 single point in VASP, 4 runs (161 atoms): 1,937 to 2,268 s each on 16 vCPUs (AMD EPYC)."]}